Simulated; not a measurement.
{"formula": "Ba2ScNbO6", "space_group": "Fm-3m", "property": "phonon spectrum", "method": {"name": "harmonic phonons by finite displacements in r²SCAN", "program": "The DFT code for the forces and phonopy 4.13 for the interpolation, with our own scripts for the force constants and sums", "known_error": "In our tests of r²SCAN on insulators without moments, the highest optical frequency at Γ, without any longitudinal shift, was typically 1.3% from the measured one (91 crystals) and the entropy at 298 K 1.2% (62), with nine in ten within about 6 and 4%, but one soft polar mode was 30% too low."}, "notes": ["The force constants are from frozen waves at 6 distinct wavevectors, on a superlattice that is at least 16 Å across.", "The LO–TO splitting is from Born charges and ε∞ found by perturbation theory with r²SCAN.", "The sums over the modes are given whether or not the crystal survives to each temperature, and leave out anharmonicity and thermal expansion.", "An instability between the calculated wavevectors could be missed, as could a weak one to a uniform strain.", "The Debye temperature is that of a Debye spectrum with the same mean frequency, and can lie far from the usual one, which rests on the sound waves.", "The dispersion's lines are in the reciprocal axes of the conventional cell, and run from Γ up to the wave that doubles the primitive cell. A point with * is interpolated, which is least sure for the lowest branches, and can make a real mode imaginary. At ζ = 0 the longitudinal modes have their shift for that direction.", "The remaining notes are on the crystal's structure and ground state.", "In a wide-gap oxide of Ti, V, Nb, Ta, Mo or W, the gap in r²SCAN is typically 0 to 15% below the measured edge of absorption, by our tests."], "structure": {"cell": {"a": 8.238}, "sites": [["Ba", "8c", 0.25, 0.25, 0.25], ["Sc", "4a", 0, 0, 0], ["Nb", "4b", 0.5, 0.5, 0.5], ["O", "24e", 0.2571, 0, 0]], "relaxed_in": "r²SCAN", "starting_structure": "a calculated one from the Materials Project"}, "values": {"has_imaginary_modes": false, "highest_frequency_cm-1": 794, "optical_frequencies_at_gamma_cm-1": [109, 109, 109, 115, 115, 115, 133, 133, 133, 213, 213, 213, 238, 238, 238, 349, 349, 349, 400, 400, 400, 502, 502, 504, 504, 504, 794], "frequencies_at_zone_boundary_cm-1": {"L": [89, 89, 94, 95, 95, 104, 167, 167, 180, 181, 181, 203, 222, 280, 280, 288, 288, 288, 331, 331, 368, 368, 430, 451, 482, 482, 521, 521, 733, 770], "X": [92, 93, 93, 94, 94, 137, 142, 144, 144, 161, 227, 227, 242, 242, 247, 265, 265, 274, 342, 342, 393, 393, 436, 441, 485, 485, 507, 514, 698, 768]}, "dispersion_cm-1": {"(ζ, 0, 0)": {"ζ = 0": [0, 0, 0, 109, 109, 109, 115, 115, 115, 133, 133, 152, 213, 213, 238, 238, 238, 349, 349, 349, 400, 400, 400, 423, 502, 502, 504, 504, 698, 794], "ζ = 1/2": [68, 68, 104, 105, 105, 110, 124, 143, 143, 172, 172, 197, 220, 220, 258, 260, 260, 274, 348, 348, 394, 394, 421, 442, 495, 495, 500, 508, 703, 783], "ζ = 1": [92, 93, 93, 94, 94, 137, 142, 144, 144, 161, 227, 227, 242, 242, 247, 265, 265, 274, 342, 342, 393, 393, 436, 441, 485, 485, 507, 514, 698, 768]}, "(ζ, ζ, 0)": {"ζ = 0": [0, 0, 0, 109, 109, 109, 115, 115, 115, 133, 133, 152, 213, 213, 238, 238, 238, 349, 349, 349, 400, 400, 400, 423, 502, 502, 504, 504, 698, 794], "ζ = 1/2": [79, 82, 93, 99, 104, 113, 154, 168, 173, 180, 183, 202, 226, 243, 270, 274, 283, 314, 320, 347, 368, 377, 437, 446, 480, 492, 508, 522, 721, 772], "ζ = 1": [92, 93, 93, 94, 94, 137, 142, 144, 144, 161, 227, 227, 242, 242, 247, 265, 265, 274, 342, 342, 393, 393, 436, 441, 485, 485, 507, 514, 698, 768]}, "(ζ, ζ, ζ)": {"ζ = 0": [0, 0, 0, 109, 109, 109, 115, 115, 115, 133, 133, 152, 213, 213, 238, 238, 238, 349, 349, 349, 400, 400, 400, 423, 502, 502, 504, 504, 698, 794], "ζ = 1/4*": [61, 61, 99, 103, 109, 109, 140, 147, 147, 152, 152, 165, 228, 239, 239, 272, 272, 327, 332, 332, 391, 391, 415, 439, 493, 493, 511, 511, 705, 787], "ζ = 1/2": [89, 89, 94, 95, 95, 104, 167, 167, 180, 181, 181, 203, 222, 280, 280, 288, 288, 288, 331, 331, 368, 368, 430, 451, 482, 482, 521, 521, 733, 770]}}, "density_of_states": {"bin_width_cm-1": 40, "percent_of_modes": [0, 2, 18, 6, 11, 9, 9, 6, 7, 6, 3, 4, 12, 1, 0, 0, 0, 2, 1, 3]}, "mean_frequency_cm-1": 300, "mean_frequency_by_element_cm-1": {"Ba": 105, "Sc": 280, "Nb": 252, "O": 376}, "debye_temperature_of_the_mean_frequency_K": 575, "widest_gap_cm-1": 175, "branch_groups": [{"branches": 24, "range_cm-1": [0, 451], "kinetic_energy_percent": {"O": 51, "Ba": 25, "Sc": 12, "Nb": 12}}, {"branches": 4, "range_cm-1": [478, 523], "kinetic_energy_percent": {"O": 95}}, {"branches": 1, "range_cm-1": [698, 733], "kinetic_energy_percent": {"O": 93}}, {"branches": 1, "range_cm-1": [762, 794], "kinetic_energy_percent": {"O": 98}}], "zero_point_energy_meV_per_atom": 55.7, "vibrational_free_energy_meV_per_atom": {"50 K": 56, "100 K": 54, "200 K": 42, "298 K": 22, "600 K": -77, "1000 K": -265}, "vibrational_entropy_J_per_K_mol_atoms": {"50 K": 1.6, "100 K": 6.2, "200 K": 15.6, "298 K": 23.1, "600 K": 38.7, "1000 K": 51.0}, "isochoric_heat_capacity_J_per_K_mol_atoms": {"50 K": 3.9, "100 K": 9.8, "200 K": 17.1, "298 K": 20.5, "600 K": 23.6, "1000 K": 24.4}, "isochoric_specific_heat_at_298_K_J_per_g_K": 0.402, "mean_on_site_force_constant_N_per_m": {"Ba": 107, "Sc": 232, "Nb": 432, "O": 162}, "rms_displacement_along_one_axis_at_298_K_Å": {"Ba": 0.077, "Sc": 0.062, "Nb": 0.054, "O": 0.085}, "rms_displacement_along_one_axis_at_0_K_Å": {"Ba": 0.036, "Sc": 0.039, "Nb": 0.03, "O": 0.059}}, "ground_state": {"method": "r²SCAN", "program": "dft", "energy_above_hull_meV_per_atom": 0, "magnetic_order": "none"}, "notes_on_the_results": {"notes": ["The optical frequencies at Γ are without the shift of the longitudinal modes, which takes none above the highest.", "The zone's boundary is listed only where a wave doubles the cell. The softest mode there has 89% of its kinetic energy on Ba, and moves the atoms mostly across the wavevector. Ba moves furthest."]}, "run_times": {"this_property": ["r²SCAN single point, 5 runs (10 atoms, 128 k-points): 9 to 29 s each on 4 vCPUs (AMD EPYC), summing to 1.9 min.", "r²SCAN single point, 20 runs: from 11 s (20 atoms, 64 k-points) to 35 s (40 atoms, 32 k-points) on 16 vCPUs (AMD EPYC), summing to 7.9 min.", "r²SCAN DFPT permittivity and Born charges with their ground state (10 atoms, 4×4×4 k-mesh, further k-points of its own for the field's response): 14 s on 4 vCPUs (AMD EPYC).", "phonopy, phonon spectrum and thermal properties from given force constants (10 atoms): 3 s on 4 vCPUs (AMD EPYC).", "phonopy, phonon density of states from given force constants (10 atoms): 4 s on 4 vCPUs (AMD EPYC).", "phonopy, phonon dispersion from given force constants (10 atoms): 2 s on 4 vCPUs (AMD EPYC).", "Together these used 2.3 vCPU-hours."]}}